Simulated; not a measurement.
{"formula": "CrRh2Te4", "space_group": "C2/m", "property": "band gap", "method": {"name": "HSE06, without phonons or spin–orbit coupling", "program": "dft", "known_error": "In our tests HSE06 left no gap in two magnets that are measured to have one of about 1 eV or more."}, "notes": ["The calculation keeps the crystal's symmetry, so it could miss a gap that needs orbitals or charges to order, or atoms to pair.", "Spin–orbit coupling, which is left out, can open a gap in a partly filled 4d or 5d shell.", "The remaining notes are on the crystal's structure and ground state.", "A non-collinear magnetic order, of which none was calculated, may be lower.", "r²SCAN can give a metal moments that are too large, or that the real one lacks, and can choose the wrong order."], "structure": {"cell": {"a": 13.429, "b": 4.037, "c": 7.032, "beta": 120.97}, "sites": [["Cr", "2a", 0, 0, 0], ["Rh", "4i", 0.2529, 0, 0.2632], ["Te", "4i", 0.1334, 0, 0.4688], ["Te", "4i", 0.3666, 0, 0.0344]], "relaxed_in": "r²SCAN", "starting_structure": "a calculated one from the Materials Project"}, "values": {"band_gap_eV": 0.0}, "ground_state": {"method": "r²SCAN", "program": "dft", "energy_above_hull_meV_per_atom": 12, "band_gap_eV": 0.0, "band_gap_with_spin_orbit_eV": 0.0, "magnetic_order": "antiferromagnetic"}, "run_times": {"this_property": ["HSE06 single point with band energies (14 atoms, 54 k-points, bands at 10 k-points, spin-polarised): 13 min on 16 vCPUs (AMD EPYC).", "HSE06 single point with band energies (14 atoms, 54 k-points, bands at 10 k-points, spin-polarised): 6.6 min on 32 vCPUs (AMD EPYC).", "PBEsol+U single point, 6 runs (14 atoms, 12 k-points, spin-polarised): 7 to 22 s each on 4 vCPUs (AMD EPYC), summing to 79 s.", "PBEsol+U search for the lowest filling of the orbitals (14 atoms, 12 k-points, spin-polarised, light settings): 8 s on 4 vCPUs (AMD EPYC).", "Together these used 7.1 vCPU-hours."]}}